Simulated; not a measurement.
{"formula": "Ca2Ir3PtSn4", "space_group": "P-4m2", "property": "optical response and colour of a metal", "method": {"name": "r²SCAN", "program": "dft", "known_error": "In our tests on 21 metals, its reflectance near 633 nm missed the measured one by 4 percentage points in the median, but by 19 to 28 in copper, TiN and AuAl₂, and in an earlier test by 38 in VN."}, "notes": ["The spectrum is that of independent particles, without local fields or spin–orbit coupling. The free electrons' damping isn't calculated, but taken as 0.1 eV. The transitions between bands are smeared by 0.1 eV, and their lifetimes, which would smooth peaks and dips, are left out.", "A reflectance is a flat surface's at normal incidence, and the colour is that of its mirror reflection in daylight. They and ε are means over polarisations. The film is free-standing and has that mean ε, and the sunlight is AM1.5G. The sphere is far smaller than the wavelength, and a value for a range is a mean over photon energy.", "The lowest plasmon is taken as the first energy at which ε₁ rises through zero with an ε₂ under 2, or under 5 if that zero is sharp. The strongest peak of energy loss can lie far higher. Over 8 eV ε₁ often grazes zero, so the plasmon can be many eV wide, and another zero could have counted. Its energy hasn't been tested against measurement."], "values": {"unscreened_plasma_energy_of_free_electrons_eV": 3.58, "least_unscreened_plasma_energy_over_polarisations_eV": 2.35, "polarisation_of_plasmon_and_onset": "across c", "lowest_plasmon_eV": 14.01, "interband_onset_eV": null, "reflectance_percent": {"450 nm": 45, "550 nm": 54, "633 nm": 62, "650 nm": 62}, "permittivity_at_633_nm": {"ε1": -6.9, "ε2": 13}, "interband_ε2": {"0.5 eV": 81, "0.75 eV": 54, "1 eV": 44, "1.25 eV": 34, "1.5 eV": 26, "2 eV": 12, "3 eV": 8.3, "5 eV": 6.4}, "plasmonic_quality_−ε1/ε2_at_633_nm": 0.54, "colour_CIELAB": {"L*": 79, "a*": 2, "b*": 10, "C*": 10}, "sunlight_absorbed_by_an_opaque_piece_percent": 39, "daylight_through_a_10_nm_film_percent": 36, "width_of_hyperbolic_range_eV": 0.0, "absorption_of_a_small_sphere_in_water_um2_per_um3": {"400 to 700 nm": 25, "700 to 1350 nm": 4.9}, "mean_interband_ε2_from_800_to_2500_nm": 46}, "structure": {"cell": {"a": 4.38, "c": 11.207}, "sites": [["Ca", "2g", 0, 0.5, 0.2494], ["Ir", "1a", 0, 0, 0], ["Ir", "2g", 0, 0.5, 0.6342], ["Pt", "1b", 0.5, 0.5, 0], ["Sn", "1c", 0.5, 0.5, 0.5], ["Sn", "1d", 0, 0, 0.5], ["Sn", "2g", 0, 0.5, 0.8657]], "relaxed_in": "r²SCAN", "starting_structure": "a calculated one from the Alexandria database"}, "ground_state": {"method": "r²SCAN", "program": "dft", "energy_above_hull_meV_per_atom": 75, "magnetic_order": "none"}, "notes_on_the_results": {"notes": ["The free electrons' plasma energy is 3.58 eV (4.1 across c and 2.3 along c). The plasmon is given for light polarised across c, where the crystal conducts best. That polarisation's ε₁ first rises through zero at 2.85 eV, but with an ε₂ of 8.3 that is too damped to count as a plasmon. The lowest zero that is sharp, or has little loss, is the plasmon at 14.01 eV.", "Up to 8 eV, the mean ε₂ of the transitions between bands has a local peak of 7.5 at 6.3 eV. For light polarised across c, the ε₂ of the transitions between bands is already over 1 at 0.3 eV, the lowest energy that is looked at, so no onset is given. A clear window, in which it stays under 1 just above the plasmon, is looked for only where the plasmon lies under 5 eV.", "At 633 nm, by axis, ε is −4.1 + 15i across c and −12 + 8.8i along c. Depending on the polarisation, it reflects 55% across c and 75% along c, a contrast of 19 points by the unrounded values.", "Between 0.5 and 5 eV, a small sphere of it in water absorbs with its most prominent peak at 3.88 eV, where its cross-section for each volume is 51 μm² per μm³ and ε is 0.23 + 5.5i for the polarisation that absorbs most. The sphere's plasmon needs ε₁ near −3.5 and a small ε₂.", "From 6.38 eV to 7.09 eV, ε₁ is negative for one polarisation and positive for another, and that is the widest of several such stretches. But to count as hyperbolic it has to be larger in size than ε₂ in both, and no such range is 0.05 eV wide. Within that stretch it comes nearest at 6.96 eV, where ε is −1.1 + 6.1i across c and 0.33 + 5.6i along c."]}, "run_times": {"this_property": ["r²SCAN single point with independent-particle optics (10 atoms, 294 k-points, 147-point k-mesh for the optics, 168 bands, k·p interpolation between the k-points): 2.8 min on 4 vCPUs (Intel Xeon)."]}}